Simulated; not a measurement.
{"formula": "Sr2ZnPdO5", "space_group": "Cmc2_1", "property": "point defect", "of": {"defect": "interstitial O"}, "method": {"name": "HSE06 supercell at one k-point, with the atoms held where r²SCAN left them after a search in PBEsol, and corrected for its size", "program": "VASP 6.6.1, with our DFT code for the band gap and the permittivities, and pydefect 0.10.1 for the correction"}, "notes": ["Charges from 0 to −2 were calculated, in a supercell of 90 atoms whose images lie 10.3 Å apart. There, at one mean-value k-point, away from Γ, VASP relaxed ten defect structures with PBEsol, and then, with r²SCAN, the best at each charge that the defect held. A relaxation stops, often at its first step in the second functional, once it is predicted to gain under 4 meV more in the first or 8 meV in the second, and that gain is counted. One that runs out of steps may have up to 50 meV left. The size correction (after Kumagai and Oba) uses a static permittivity of 12.5 to 17.6 by axis.", "Each charge's spin was chosen at a k-point that splits degenerate levels, and in PBEsol unless another came close there, so a higher one may be the true one. Only its likeliest places were calculated, so a lower one may have been missed. Only the nearest neighbours are listed, so longer bonds may be left out.", "The remaining notes are on the crystal's structure and ground state.", "The gap of an oxide of Zn, Cd, In or tetravalent Sn in r²SCAN is often half the real one."], "caution": "Some of these results are doubtful; see the notes after them.", "structure": {"cell": {"a": 3.28, "b": 14.184, "c": 10.296}, "sites": [["Sr", "4a", 0, 0.0998, 0], ["Sr", "4a", 0, 0.1297, 0.3717], ["Zn", "4a", 0, 0.4496, 0.2193], ["Pd", "4a", 0, 0.2174, 0.6521], ["O", "4a", 0, 0.0723, 0.6232], ["O", "4a", 0, 0.2745, 0.0289], ["O", "4a", 0, 0.2989, 0.2735], ["O", "4a", 0, 0.358, 0.678], ["O", "4a", 0, 0.4989, 0.3881]], "relaxed_in": "r²SCAN", "starting_structure": "a calculated one from the Alexandria database"}, "values": {"host_band_gap_eV": 1.92, "stable_charges": null, "transition_levels": [{"charges": "0/-2", "above_valence_band_eV": null, "below_conduction_band_eV": null}]}, "ground_state": {"method": "r²SCAN", "program": "our DFT code", "energy_above_hull_meV_per_atom": 63, "magnetic_order": "none"}, "notes_on_the_results": {"notes": ["VASP then ran HSE06 on three of the defect's structures and on the perfect cell, with the atoms held. Those are the states that were stable in r²SCAN or might become so, and the hybrid hasn't tested any other charge. The valence-band top is the perfect cell's highest level, moved by r²SCAN's step from its k-point to the true top, and the gap of 1.9 eV is HSE06's by our DFT code.", "The study in r²SCAN has these doubts. At a charge of −2, but for the move of the conduction-band bottom to HSE06's, electrons are bound hardly more deeply than in the perfect crystal, if at all, and may lie on the host. So that charge isn't counted. Whether a charge more negative than 0 is stable isn't known, since that turns on an energy that this method can't give. The hybrid ran only on its structures, so a level beside a charge of −2 isn't settled here either.", "As the Fermi level rises through the gap, the defect's charge seems to go from 0 to −2. (0/−2) isn't settled, and came out 1.57 eV above the valence-band top and 0.35 eV below the conduction-band bottom. It takes more than one electron at once (negative U), and there the charge −1 lies 0.14 eV higher. No positive state was found to be stable in the gap.", "Counting from the valence-band top, the study from r²SCAN's energies, in the same gap, has (0/−2) at 1.75 eV. Not all of that study's levels are settled.", "At a charge of −2, with two unpaired electrons and 55% of the atoms' spin on three Pd, it has 1 O at 1.40 Å. At a charge of 0, it has 1 O at 1.45 Å.", "At a charge of 0, HSE06 leaves a force of 1.1 eV/Å, net of any in the perfect cell, on an atom, so that state might gain up to some tenths of an eV by relaxing.", "No run was made at a positive charge, since the search stops where PBEsol shows no level of the defect's own for more holes, so such a state isn't ruled out."], "on_the_method": {"known_error": "This sort of defect wasn't checked systematically, but donors' levels deeper than 0.1 eV were 0.3 eV from measured ones on average, and anion vacancies' 0.5 eV."}}, "run_times": {"this_property": ["Our DFT code, r²SCAN single point (18 atoms, 81 k-points): 49 s on 4 vCPUs (Intel Xeon).", "Our DFT code, HSE06 single point with band energies (18 atoms, 80 k-points, bands at 4 k-points): 2.2 min on 16 vCPUs (AMD EPYC).", "Our DFT code, r²SCAN single point with band energies (18 atoms, 80 k-points, bands at 4 k-points): 23 s on 4 vCPUs (Intel Xeon).", "Our DFT code, r²SCAN DFPT Γ-point phonons, permittivity and Born charges with their ground state (18 atoms, 120 k-points, further k-points of its own for the field's response): 76 s on 16 vCPUs (AMD EPYC).", "pydefect, finite-size charge corrections, 9 runs: 2 to 3 s each on 4 vCPUs, summing to 21 s.", "Its runs, timed or not, include those on the perfect crystal, and the semilocal search for the defect's structures."]}}